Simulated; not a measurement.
{"formula": "NaAgZrCl6", "space_group": "P-31c", "property": "electric field gradients and quadrupole couplings", "method": {"name": "r²SCAN+rVV10", "program": "dft", "known_error": "In our tests on 74 crystals, 83 quadrupole couplings of various elements lay typically 10% from the measured ones, and within 25% four times in five, though small ones can be far off."}, "notes": ["The gradients are for atoms at rest. Vzz is the tensor's principal value of largest size. A coupling is the size of eQVzz/h, for the isotope's tabulated quadrupole moment Q (Stone, IAEA, INDC(NDS)-0833, 2021).", "The remaining notes are on the crystal's structure and ground state.", "r²SCAN+rVV10 puts Cu's and Ag's filled d levels too high, so such a compound's gap is typically 1 to 2 eV too narrow, and can close."], "structure": {"cell": {"a": 6.649, "c": 11.859}, "sites": [["Na", "2b", 0, 0, 0], ["Ag", "2c", "1/3", "2/3", 0.25], ["Zr", "2d", "2/3", "1/3", 0.25], ["Cl", "12i", 0.0299, 0.3638, 0.6284]], "relaxed_in": "r²SCAN+rVV10", "starting_structure": "a calculated one from the Alexandria database"}, "values": {"sites": {"Na": {"Vzz_1e21_V_per_m2": 0.041, "asymmetry": 0.0, "isotope": "23Na", "quadrupole_coupling_size_MHz": 0.103, "highest_NQR_line_MHz": 0.052}, "Ag": {"Vzz_1e21_V_per_m2": 1.8, "asymmetry": 0.0}, "Zr": {"Vzz_1e21_V_per_m2": -0.65, "asymmetry": 0.0, "isotope": "91Zr", "quadrupole_coupling_size_MHz": 2.77, "highest_NQR_line_MHz": 0.832}, "Cl": {"Vzz_1e21_V_per_m2": -5.72, "asymmetry": 0.77, "Vzz_axis": "at 87° to its shortest bond (to Zr)", "isotope": "35Cl", "quadrupole_coupling_size_MHz": 11.3, "highest_NQR_line_MHz": 6.18}}}, "ground_state": {"method": "r²SCAN+rVV10", "program": "dft", "energy_above_hull_meV_per_atom": 7, "magnetic_order": "none"}, "notes_on_the_results": {"notes": ["By Löwdin's projections, Cl's p orbital along the axis of Vzz holds 1.89 electrons, and the two across it 1.81 each on average. These counts move charge from anions to cations, so they compare only between sites with like neighbours, and to about 0.03 electron. In our tests an imbalance of under 0.2 electron followed the gradient poorly."]}, "run_times": {"this_property": ["r²SCAN+rVV10 single point with electric field gradients (18 atoms, 144 k-points): 13 s on 16 vCPUs (Intel Xeon).", "r²SCAN+rVV10 single point (18 atoms, 144 k-points): 21 s on 16 vCPUs (Intel Xeon).", "Together these used 9.1 vCPU-minutes."]}}